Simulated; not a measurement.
{"formula": "NaInO2", "space_group": "R-3m", "property": "elastic stiffness", "method": {"name": "r²SCAN, from the stresses under strains of about 1% with the atoms relaxed, at 0 K", "program": "dft", "known_error": "In our tests of r²SCAN on semiconductors and insulators without moments, the bulk modulus was typically 6% from the measured one (167 crystals), and the shear modulus 4%, mostly too high (57)."}, "notes": ["The constants are the independent ones, in Voigt's notation, with x along a and y in the plane of a and b.", "The first three moduli are a polycrystal's, as Hill's means of Reuss's and Voigt's bounds, and they give the sound speeds and the Debye temperature. The hydrostatic bulk modulus is a single crystal's, in the limit of zero pressure. The minimum conductivity is Cahill's estimate of what vibrations alone would carry in the same solid fully disordered, at high temperature, and isn't the crystal's.", "An elastically stable crystal can still have unstable vibrations.", "The remaining notes are on the crystal's structure and ground state.", "The gap in r²SCAN is typically 20 to 30% too narrow, by our tests."], "caution": "The crystal's structure or ground state is in some doubt; see the notes after the results.", "values": {"bulk_modulus_GPa": 105, "shear_modulus_GPa": 63.6, "young_modulus_GPa": 159, "poisson_ratio": 0.25, "elastically_stable": true, "elastic_constants_GPa": {"C11": 239, "C12": 80.0, "C13": 46.6, "C33": 154, "C44": 48.2, "C14": -2.9}, "density_g_per_cm3": 5.7, "hydrostatic_bulk_modulus_GPa": 102, "bulk_modulus_bounds_GPa": [102, 109], "shear_modulus_bounds_GPa": [61.4, 65.9], "universal_anisotropy_index": 0.43, "bulk_over_shear_modulus": 1.65, "young_moduli_along_x_y_z_GPa": [206, 206, 140], "linear_compressibilities_along_x_y_z_per_TPa": [2.39, 2.39, 5.05], "longitudinal_sound_speed_km_per_s": 5.77, "transverse_sound_speed_km_per_s": 3.34, "mean_sound_speed_km_per_s": 3.71, "debye_temperature_K": 478, "minimum_lattice_thermal_conductivity_W_per_m_K": 1.3}, "structure": {"cell": {"a": 3.241, "c": 16.317}, "sites": [["Na", "3a", 0, 0, 0], ["In", "3b", 0, 0, 0.5], ["O", "6c", 0, 0, 0.2381]], "relaxed_in": "r²SCAN", "starting_structure": "a calculated one from the Materials Project"}, "ground_state": {"method": "r²SCAN", "program": "dft", "energy_above_hull_meV_per_atom": 0, "magnetic_order": "none"}, "notes_on_the_results": {"notes": ["The remaining notes are on the crystal's structure and ground state.", "Learned potentials relaxed some other structures of this formula and put them higher, and DFT didn't calculate them, so one may still be lower."]}, "run_times": {"this_property": ["r²SCAN relaxation in a fixed cell for the elastic constants, 4 runs (4 atoms, 392 k-points, 3 steps): 8 to 10 s each on 4 vCPUs (Intel Xeon), summing to 36 s."]}}